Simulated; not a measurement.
{"formula": "CuAg9", "space_group": "Pmmm", "property": "orbital make-up of the electronic states", "method": {"name": "r²SCAN, with Löwdin's projections of the states", "program": "our DFT code", "known_error": "In our tests on 61 crystals, our DFT code and VASP agreed within 0.05 eV on a centre and 1 point on a share nine times in ten, but another choice of orbitals often changes a share by 10 to 60% of itself, and typically moves a centre by 0.1 eV, or by 0.3 for an early metal's d and 0.7 for a metal's p."}, "notes": ["Our DFT code projects the states on free atoms' orbitals, made orthogonal by Löwdin's method, and our own script averages over energy, so counts and shares are approximate.", "A shell's centre is the mean energy of the middle 80% of its filled states, over all its element's atoms, and its marks are the means around their 10% and 90% points. Its count includes its share of the bonds, so a formally empty shell has one too.", "Energies are from the Fermi level, and states are counted down to −12 eV. A shell may have gaps between its marks, so its centre is a mean and needn't be a level. Weight in a distant band can pull a mark far out, and the centre too.", "Densities of states are of both spins, and are converged to about 5%, except beside narrow peaks and in dips. Those at the Fermi level are averaged over about 0.1 eV, so beside a steep edge they take in its tail."], "caution": "Some of these results are doubtful; see the notes after them.", "structure": {"cell": {"a": 2.885, "b": 4.023, "c": 14.42}, "sites": [["Cu", "1a", 0, 0, 0], ["Ag", "1h", 0.5, 0.5, 0.5], ["Ag", "2q", 0, 0, 0.1928], ["Ag", "2q", 0, 0, 0.3978], ["Ag", "2t", 0.5, 0.5, 0.0935], ["Ag", "2t", 0.5, 0.5, 0.2961]], "relaxed_in": "r²SCAN", "starting_structure": "a calculated one from the Open Quantum Materials Database"}, "values": {"filled_shells": {"Cu 3d": {"electrons_per_atom": 9.8, "centre_eV": -2.35, "lower_mark_eV": -3.6, "upper_mark_eV": -1.9}, "Ag 4d": {"electrons_per_atom": 9.9, "centre_eV": -4.81, "lower_mark_eV": -6.2, "upper_mark_eV": -3.4}}, "states_at_the_fermi_level_per_eV_per_atom": 0.27, "mean_states_per_eV_per_atom_in_ranges_from_the_fermi_level": {"−1.5 to 0 eV": 0.25, "−0.3 to 0 eV": 0.28, "0 to 0.3 eV": 0.25, "0 to 1.5 eV": 0.25}, "shares_at_the_fermi_level_percent": {"Ag 4d": 13, "Cu 3d": 3, "the rest": 83}, "states_at_the_fermi_level_per_eV_per_atom_of_its_element": {"Cu 3d": 0.085, "Ag 4d": 0.04}}, "ground_state": {"method": "r²SCAN", "program": "our DFT code", "energy_above_hull_meV_per_atom": 40, "magnetic_order": "none"}, "notes_on_the_results": {"notes": ["Within 1.5 eV of the Fermi level the density of states, per eV and atom and averaged over about 0.1 eV, is highest (0.28) at −0.15 eV. Within 1.5 eV of the Fermi level it is lowest (0.23) at −0.60 eV.", "The rest of the states lies in shells that aren't named, such as most elements' outer s, or in no orbital, as between the atoms. At the Fermi level it is so large that the named shells are a poor description. Most metals' empty p shells aren't projected on, so their neighbours' counts and shares take in part of that weight.", "The remaining notes are on the crystal's structure and ground state.", "Another structure of this formula, one from OQMD in space group P4/mmm, lies 10 meV per atom below the crystal."]}, "run_times": {"this_property": ["Our DFT code, r²SCAN single point with density of states (10 atoms, 324 k-points, 1,840-point k-mesh for the density of states): 42 s on 16 vCPUs (Intel Xeon)."]}}